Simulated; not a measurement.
{"material": "amorphous SiO₂/largely crystalline HfO₂ with an oxide layer of 75% V and 25% Ge", "family": "dipole layers between amorphous silica and largely crystalline hafnia", "design": {"dopant": "Ge", "codopant": "V", "share": 75}, "added_cations_1e14_per_cm2": {"Ge": 1.81, "V": 5.44}, "method": "Learned potentials made this structure. NEP89 quenched the two films, and PET-MAD relaxed them, and then, with every mass set to 25 u, melted the middle of the stack at 5000 K, held it at 3200 K for 4.5 ps, cooled it to 1400 K in 9 ps and then to 100 K, and relaxed it. r²SCAN at 500 eV (PAW, Γ point, dipole correction) then relaxed it for up to 12 steps, towards 0.12 eV/Å. Atoms tagged 0 stayed where the potentials put them, and those tagged 2 moved as one body. The undoped stacks' and crystalline oxides' values were calculated beforehand in the DFT code, with the same PAW files. A threshold shift is the vacuum step of a blank, which is the same stack with a layer of HfO₂, less this stack's.", "check_against_measurements": "This method missed its check: for six elements, differences between mean shifts were 0.32 V off, where 0.25 was allowed and predicting no change gives 0.44. That supports a large change's direction, and not its size. The other quantities are unchecked. No measured shift was compared for Ge. No measured shift was compared for V.", "limits": "There is no silicon channel, gate metal or fixed charge, and the layer was put at the interface by hand. The potentials have no explicit long-range electrostatics. PET-MAD's energies favour large dipoles more than r²SCAN's do, so it probably exaggerates differences between layers. The slab's free faces can set its gap. The melt's height is fixed by an assumed volume for each oxide, which the added thickness mostly repeats.", "note": "This is one small glass. Its step scatters from glass to glass by 0.6 to 1.2 V, depending on the layer, so only the mean of many is a prediction. A state's shares are as the DFT code divides it among the atoms, and another division would give other shares.", "zero_of_the_shifts": "The blank only adds HfO₂ to HfO₂, which should shift nothing, yet its vacuum step lies 0.26 ± 0.05 V from that of the stack with no layer, for an unknown cause. So the zero of these shifts is unsure by about that much, and those from the blank were mostly more negative than the measured ones.", "threshold_shift_of_all_cells_V": {"mean": -0.283, "standard_error": 0.065, "cells": 126, "mean_from_the_stack_with_no_layer": -0.012}, "r2SCAN": {"vacuum_step_hafnia_less_silica_eV": -2.263, "slab_gap_eV": 2.211, "highest_filled_state_shares": {"O": 0.96, "Si": 0.02, "Hf": 0.01, "V": 0.01, "Ge": 0.0}, "lowest_empty_state_shares": {"O": 0.26, "Si": 0.01, "Hf": 0.02, "V": 0.72, "Ge": 0.0}, "threshold_shift_V": -0.123, "largest_force_left_eV_per_angstrom": 0.105, "dopants": {"Ge": {"effective_coordination_number": 3.98, "oxygen_bond_angstrom": 1.755, "share_of_its_oxygens_on_Si": 0.57, "share_of_its_oxygens_on_Hf": 0.29}, "V": {"effective_coordination_number": 3.97, "oxygen_bond_angstrom": 1.731, "share_of_its_oxygens_on_Si": 0.25, "share_of_its_oxygens_on_Hf": 0.5}}, "Si_O_Si_bridges": 40, "oxygens_on_one_Si": 16, "O_O_bonds": 0}, "structure_from_the_learned_potentials": {"cell_angstrom": [10.5, 10.5, 30.0], "elements": "O Si Si Si O O O Si O O O Si Si O Si O Si Si Si O Si O O Si O O O Si Si O O O O O Si O O Si O O Si O O O O Si O O Si O O O O Si O Si O O O Si Si O O Si O O O O O O O O Hf O O Hf O O O O Hf O O Hf Hf O Hf O O O Hf O Hf O O O O O Hf O Hf O O O Hf O O Hf O O Hf Hf O O Hf O O O O Hf Hf O O O O Hf O Hf O O Hf O O O Hf O O O Hf O Hf O O Hf O O O O O V O O V O O O Ge O V O O O Ge O V O O V V O O", "tags": "111000111110010001101110010110011100010110000011001010110000011100100001212122111212211222111112212121112212111121222211221111222212112222221121111111111111111111111111111", "positions_angstrom": [[3.326, 8.373, 11.164], [6.481, 5.873, 11.78], [6.46, 7.307, 9.294], [1.159, 3.825, 6.074], [6.919, 7.622, 6.089], [6.469, 1.469, 6.311], [10.401, 3.893, 9.829], [9.59, 3.487, 11.161], [7.279, 7.108, 12.5], [7.153, 0.111, 11.118], [5.157, 9.165, 12.772], [8.874, 3.632, 6.399], [10.361, 4.846, 8.574], [4.869, 5.657, 11.685], [3.841, 4.795, 5.877], [1.033, 4.197, 7.66], [7.846, 0.888, 6.988], [8.189, 0.986, 10.156], [5.778, 9.73, 11.305], [4.77, 3.497, 5.478], [0.639, 8.667, 13.474], [9.754, 0.568, 10.277], [2.481, 2.211, 13.782], [8.081, 8.376, 6.973], [1.217, 0.791, 8.31], [2.111, 6.318, 15.484], [1.856, 8.238, 7.491], [4.027, 4.262, 11.532], [0.522, 10.453, 9.514], [8.982, 2.022, 6.692], [10.392, 9.069, 8.943], [9.377, 4.992, 11.777], [5.838, 8.422, 10.313], [2.252, 8.879, 13.42], [2.26, 1.358, 7.208], [3.602, 4.779, 7.476], [3.718, 9.927, 8.701], [3.69, 8.338, 12.784], [2.317, 4.683, 5.285], [8.301, 2.547, 10.704], [3.297, 9.797, 10.296], [7.567, 8.204, 8.532], [1.594, 2.268, 6.059], [10.159, 4.002, 5.447], [4.715, 6.122, 5.556], [6.066, 3.047, 6.362], [6.965, 4.593, 12.668], [4.52, 0.191, 10.887], [0.318, 7.854, 7.967], [0.245, 6.421, 8.74], [3.844, 4.461, 14.655], [8.157, 9.908, 6.432], [0.01, 7.402, 14.342], [4.162, 3.597, 8.419], [3.981, 7.037, 13.738], [3.602, 6.035, 14.976], [7.372, 3.883, 5.837], [3.384, 2.216, 8.02], [7.768, 0.681, 8.574], [3.17, 9.232, 7.324], [5.41, 7.195, 6.566], [4.083, 3.879, 9.972], [6.949, 6.053, 10.209], [9.911, 2.938, 16.835], [5.585, 6.609, 8.081], [2.811, 0.039, 6.431], [1.775, 10.292, 10.54], [9.612, 7.793, 6.846], [8.996, 4.578, 7.722], [4.389, 8.449, 6.634], [5.712, 3.369, 7.933], [4.476, 6.427, 16.345], [4.2, 0.188, 24.286], [2.07, 5.598, 20.9], [5.672, 0.189, 22.901], [0.528, 9.378, 19.146], [2.908, 8.945, 24.658], [8.193, 7.187, 22.707], [9.906, 6.545, 17.281], [10.074, 0.52, 20.103], [8.112, 0.051, 20.563], [8.196, 3.688, 22.708], [6.374, 1.919, 17.202], [4.2, 3.688, 24.289], [6.784, 5.441, 23.193], [9.677, 5.843, 19.994], [0.262, 5.692, 15.442], [5.668, 7.189, 22.899], [0.101, 1.938, 24.709], [0.101, 8.939, 24.712], [3.133, 0.37, 20.572], [6.997, 1.817, 21.064], [0.639, 5.569, 18.759], [4.219, 2.047, 20.45], [7.295, 7.42, 18.787], [2.947, 0.189, 22.701], [5.348, 8.937, 24.714], [1.761, 9.028, 21.038], [9.452, 3.688, 24.29], [4.57, 4.543, 19.906], [1.534, 5.443, 23.187], [0.379, 4.239, 16.979], [1.657, 1.917, 21.081], [8.827, 5.51, 14.48], [1.538, 1.94, 23.186], [0.416, 7.191, 22.896], [0.045, 9.954, 14.334], [6.788, 1.938, 23.194], [5.266, 9.579, 17.145], [2.024, 0.175, 18.971], [6.121, 0.416, 16.021], [2.931, 7.442, 20.479], [5.672, 3.689, 22.902], [7.117, 10.375, 18.908], [1.536, 8.941, 23.185], [0.421, 0.19, 22.896], [0.099, 5.44, 24.712], [5.346, 5.44, 24.715], [7.176, 5.588, 16.82], [6.31, 3.641, 20.411], [9.45, 7.189, 24.289], [8.198, 0.182, 22.709], [1.282, 3.636, 19.349], [10.445, 1.725, 15.853], [6.953, 5.436, 21.083], [2.911, 3.647, 20.576], [2.945, 3.691, 22.705], [9.455, 0.186, 24.288], [8.159, 5.441, 24.663], [8.161, 1.941, 24.664], [9.178, 6.661, 12.781], [2.905, 5.444, 24.658], [8.132, 0.21, 15.629], [2.71, 5.344, 18.038], [6.786, 8.939, 23.192], [2.941, 7.198, 22.703], [0.42, 3.691, 22.897], [2.909, 1.941, 24.658], [4.197, 7.19, 24.287], [5.349, 1.938, 24.715], [8.257, 7.059, 20.6], [7.799, 8.05, 16.137], [8.159, 8.938, 24.665], [5.816, 8.896, 18.938], [4.278, 9.223, 20.254], [9.8, 2.236, 18.267], [9.386, 8.705, 20.177], [6.327, 3.691, 15.186], [10.317, 8.265, 12.136], [8.097, 6.905, 17.208], [8.421, 2.692, 13.72], [4.492, 7.053, 19.056], [9.826, 0.096, 15.776], [8.488, 3.446, 16.283], [10.277, 9.777, 17.209], [9.525, 3.001, 20.725], [4.135, 2.792, 14.063], [4.893, 1.421, 14.844], [7.719, 4.035, 14.178], [0.176, 2.637, 12.036], [0.696, 4.367, 14.119], [5.07, 4.149, 17.42], [1.46, 3.367, 12.957], [6.956, 8.86, 21.051], [4.296, 5.673, 17.913], [7.282, 3.782, 18.73], [1.476, 7.493, 19.024], [0.09, 2.257, 19.869], [6.717, 3.607, 17.052], [4.711, 3.079, 12.427], [2.47, 4.436, 11.958]]}, "structure_after_r2SCAN": {"cell_angstrom": [10.5, 10.5, 30.0], "elements": "O Si Si Si O O O Si O O O Si Si O Si O Si Si Si O Si O O Si O O O Si Si O O O O O Si O O Si O O Si O O O O Si O O Si O O O O Si O Si O O O Si Si O O Si O O O O O O O O Hf O O Hf O O O O Hf O O Hf Hf O Hf O O O Hf O Hf O O O O O Hf O Hf O O O Hf O O Hf O O Hf Hf O O Hf O O O O Hf Hf O O O O Hf O Hf O O Hf O O O Hf O O O Hf O Hf O O Hf O O O O O V O O V O O O Ge O V O O O Ge O V O O V V O O", "tags": "111000111110010001101110010110011100010110000011001010110000011100100001212122111212211222111112212121112212111121222211221111222212112222221121111111111111111111111111111", "positions_angstrom": [[3.335, 8.406, 11.15], [6.494, 5.967, 11.758], [6.45, 7.326, 9.278], [1.159, 3.825, 6.074], [6.919, 7.622, 6.089], [6.469, 1.469, 6.311], [10.416, 3.907, 9.838], [9.596, 3.531, 11.168], [7.311, 7.218, 12.435], [7.164, 0.139, 11.11], [5.171, 9.23, 12.745], [8.874, 3.632, 6.399], [10.361, 4.846, 8.574], [4.882, 5.751, 11.653], [3.841, 4.795, 5.877], [1.033, 4.197, 7.66], [7.846, 0.888, 6.988], [8.199, 1.015, 10.145], [5.783, 9.771, 11.27], [4.77, 3.497, 5.478], [0.657, 8.85, 13.393], [9.762, 0.598, 10.266], [2.504, 2.35, 13.813], [8.081, 8.376, 6.973], [1.217, 0.791, 8.31], [2.131, 6.504, 15.503], [1.856, 8.238, 7.491], [4.045, 4.349, 11.513], [0.52, 10.457, 9.508], [8.982, 2.022, 6.692], [10.392, 9.069, 8.943], [9.378, 5.06, 11.753], [5.828, 8.45, 10.291], [2.276, 9.023, 13.384], [2.26, 1.358, 7.208], [3.602, 4.779, 7.476], [3.718, 9.927, 8.701], [3.7, 8.432, 12.759], [2.317, 4.683, 5.285], [8.316, 2.573, 10.718], [3.294, 9.828, 10.282], [7.567, 8.204, 8.532], [1.594, 2.268, 6.059], [10.159, 4.002, 5.447], [4.715, 6.122, 5.556], [6.066, 3.047, 6.362], [6.971, 4.719, 12.683], [4.518, 0.23, 10.863], [0.318, 7.854, 7.967], [0.245, 6.421, 8.74], [3.848, 4.603, 14.711], [8.157, 9.908, 6.432], [0.045, 7.574, 14.247], [4.162, 3.597, 8.419], [3.975, 7.132, 13.707], [3.611, 6.182, 14.978], [7.372, 3.883, 5.837], [3.384, 2.216, 8.02], [7.768, 0.681, 8.574], [3.17, 9.232, 7.324], [5.41, 7.195, 6.566], [4.091, 3.899, 9.974], [6.972, 6.085, 10.193], [9.97, 3.203, 16.781], [5.585, 6.609, 8.081], [2.811, 0.039, 6.431], [1.773, 10.311, 10.538], [9.612, 7.793, 6.846], [8.996, 4.578, 7.722], [4.389, 8.449, 6.634], [5.712, 3.369, 7.933], [4.513, 6.643, 16.311], [4.28, 0.573, 24.214], [2.156, 5.969, 20.857], [5.752, 0.574, 22.829], [0.597, 9.739, 19.091], [2.987, 9.331, 24.586], [8.272, 7.572, 22.635], [9.917, 6.82, 17.185], [10.15, 0.866, 20.08], [8.176, 0.429, 20.48], [8.275, 4.073, 22.636], [6.402, 2.189, 17.2], [4.28, 4.074, 24.217], [6.864, 5.826, 23.121], [9.769, 6.221, 19.944], [0.283, 5.895, 15.359], [5.747, 7.575, 22.827], [0.181, 2.323, 24.637], [0.18, 9.325, 24.64], [3.196, 0.744, 20.497], [7.066, 2.182, 20.99], [0.679, 5.927, 18.662], [4.268, 2.418, 20.367], [7.373, 7.737, 18.712], [3.026, 0.575, 22.628], [5.428, 9.322, 24.642], [1.822, 9.398, 20.963], [9.532, 4.073, 24.217], [4.664, 4.916, 19.847], [1.613, 5.828, 23.115], [0.428, 4.509, 16.935], [1.724, 2.298, 21.013], [8.854, 5.718, 14.399], [1.617, 2.326, 23.114], [0.496, 7.577, 22.824], [0.072, 10.141, 14.268], [6.867, 2.324, 23.122], [5.299, 9.837, 17.145], [2.065, 0.564, 18.91], [6.206, 0.646, 16.047], [2.988, 7.81, 20.397], [5.752, 4.075, 22.83], [7.21, 10.693, 18.816], [1.616, 9.326, 23.112], [0.501, 0.576, 22.823], [0.178, 5.825, 24.64], [5.425, 5.825, 24.643], [7.208, 5.875, 16.746], [6.421, 4.014, 20.346], [9.53, 7.574, 24.217], [8.278, 0.568, 22.636], [1.306, 4.011, 19.31], [10.529, 1.996, 15.801], [7.035, 5.822, 21.014], [2.977, 4.032, 20.493], [3.024, 4.076, 22.633], [9.534, 0.572, 24.216], [8.238, 5.826, 24.59], [8.241, 2.326, 24.592], [9.221, 6.798, 12.665], [2.984, 5.83, 24.586], [8.22, 0.484, 15.608], [2.777, 5.633, 18.042], [6.865, 9.324, 23.12], [3.02, 7.584, 22.631], [0.499, 4.077, 22.824], [2.988, 2.327, 24.585], [4.277, 7.576, 24.215], [5.428, 2.324, 24.643], [8.339, 7.424, 20.533], [7.788, 8.337, 16.035], [8.238, 9.324, 24.593], [5.895, 9.212, 18.928], [4.324, 9.584, 20.19], [9.859, 2.531, 18.223], [9.449, 9.071, 20.113], [6.373, 3.898, 15.179], [10.34, 8.437, 12.056], [8.116, 7.2, 17.113], [8.471, 2.854, 13.709], [4.555, 7.39, 19.0], [9.908, 0.364, 15.703], [8.543, 3.706, 16.232], [10.342, 10.06, 17.144], [9.581, 3.365, 20.651], [4.152, 2.949, 14.084], [4.96, 1.611, 14.874], [7.781, 4.206, 14.168], [0.19, 2.714, 12.07], [0.721, 4.528, 14.089], [5.13, 4.423, 17.412], [1.475, 3.479, 12.958], [7.012, 9.231, 20.972], [4.368, 5.961, 17.912], [7.379, 4.103, 18.677], [1.534, 7.846, 18.943], [0.16, 2.608, 19.814], [6.749, 3.863, 17.012], [4.737, 3.209, 12.453], [2.49, 4.533, 11.954]]}, "run_times": ["melt and quench of 2 cells with the learned potential PET-MAD, 64 runs (171 atoms): 2,425 to 5,981 s each on 4 vCPUs (AMD EPYC, Intel Xeon).", "r²SCAN relaxation, 128 runs (171 atoms): 120 to 1,253 s each on 16 vCPUs (AMD EPYC, Intel Xeon).", "HSE06 single point, 4 runs (171 atoms): 640 to 1,909 s each on 16 vCPUs (AMD EPYC, Intel Xeon)."]}